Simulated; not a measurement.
{"formula": "K2LiCeCl6", "space_group": "P2_1/c", "property": "effective masses", "method": {"name": "r²SCAN+U without spin–orbit coupling or phonons, as the bare bands' conductivity masses, averaged over each edge's carriers at 300 K", "program": "The DFT code and BoltzTraP2 26.3.1"}, "notes": ["A carrier's mass is the harmonic mean over directions.", "The distance to the next band is the least at one k-point, among the states within 0.1 eV of the edge.", "A density-of-states mass is that of one band with both spins which would hold as many carriers.", "The moments are held in their order, which a real crystal may have lost at 300 K. Another order, even of nearly the same energy, can halve or double a heavy mass.", "Values are capped at 50 mₑ. A heavier mass is only rough, and the interpolation's noise can make it far too light.", "These masses can depend strongly on the U, and with the same U two codes differed by a quarter in one of our tests. Real carriers in such a crystal may hop as small polarons, which are left out.", "Coordinates of k are in the reciprocal axes of the conventional cell.", "The remaining notes are on the crystal's structure and ground state.", "In our tests on UO₂, CeO₂ and CeF₃, the gap in r²SCAN+U was about 1 to 3 eV too narrow (against the measured gaps in Chen and Kaltsoyannis, J. Phys. Chem. C 126, 11426, 2022; Lukens et al., Chemical Science, 2023; and Itoh et al., Journal of Luminescence, 2009).", "r²SCAN+U can choose the wrong magnetic order, or give one to a crystal that really has none."], "caution": "Some of these results are doubtful; see the notes after them.", "values": {"electron_mass_mₑ": "over 50", "electron_masses_by_direction_mₑ": {"along b": "over 50", "at 11° from c": "over 50", "at 11° from the normal to the bc plane": "over 50"}, "electron_density_of_states_mass_mₑ": 30, "effective_density_of_conduction_states_at_300_K_per_cm3": 4.1e+21, "conduction_bottom_at": "zone-boundary point k = (0, 0.5, 0.5)", "distance_to_the_next_conduction_band_of_its_spin_eV": 0.0, "distance_to_the_conduction_bottom_of_the_other_spin_eV": 0.84, "hole_mass_mₑ": "over 50", "hole_masses_by_direction_mₑ": {"at 15° from [10−1]": "over 50", "at 20° from [101]": "over 50", "along b": "over 50"}, "hole_density_of_states_mass_mₑ": 26, "effective_density_of_valence_states_at_300_K_per_cm3": 3.4e+21, "valence_top_at": "Γ", "distance_to_the_next_valence_band_of_its_spin_eV": 0.0, "distance_to_the_valence_top_of_the_other_spin_eV": 2.24}, "structure": {"cell": {"a": 7.192, "b": 7.53, "c": 12.47, "beta": 124.57}, "sites": [["K", "4e", 0.227, 0.0692, 0.7483], ["Li", "2a", 0, 0, 0], ["Ce", "2d", 0.5, 0, 0.5], ["Cl", "4e", 0.1412, 0.2056, 0.4502], ["Cl", "4e", 0.249, 0.6961, 0.4524], ["Cl", "4e", 0.3348, 0.0248, 0.24]], "relaxed_in": "r²SCAN+U (U = 1 eV on Ce)", "starting_structure": "a calculated one from the Alexandria database"}, "ground_state": {"method": "r²SCAN+U", "program": "dft", "energy_above_hull_meV_per_atom": 39, "magnetic_order": "ferromagnetic", "kind_of_order_is_decided_in_this_method": false}, "notes_on_the_results": {"notes": ["Electrons, whose edge lies at the zone-boundary point k = (0, 0.5, 0.5): 130 mₑ along b, 200 at 11° from c and 340 at 11° from the normal to the bc plane, with a harmonic mean of 190. Their density-of-states mass, that of one band with both spins which would hold as many carriers as all their valleys do, is 30.0 mₑ. Two bands of one spin meet at the edge, to within 5 meV. The other spin's edge lies about 0.84 eV higher.", "The valence band comes within 0.02 eV of its top at the zone-boundary point k = (0, 0.5, 0.5) too.", "Holes, whose edge lies at Γ: 27000 mₑ at 15° from [10−1], 72000 at 20° from [101] and 80000 along b, with a harmonic mean of 48000. Their band comes within 0.02 eV of that edge at the zone-boundary point k = (0, 0.5, 0.5), where the gap counts as direct. Their density-of-states mass, that of one band with both spins which would hold as many carriers as all their valleys do, is 26.5 mₑ. Two bands of one spin meet at the edge, to within 5 meV. The other spin's edge lies about 2.24 eV lower.", "HSE06 puts the conduction bottom at zone-boundary point k = (0.5, 0, 0), so the electrons' masses may differ from these.", "HSE06 puts the valence top at zone-boundary point k = (0.5, 0, 0), so the holes' masses may differ from these.", "The gap of these bands, 2.16 eV, is well under HSE06's, 4.85, so their edges may be other states than the real ones, or have other shapes.", "The conduction band may be cerium's 4f, which r²SCAN misplaces.", "The interpolation failed our checks on a uniform k-mesh of 96 points, so these masses are from one of 280, with any finer points near the band edges.", "The remaining notes are on the crystal's structure and ground state.", "The magnetic order is undecided, since the lowest states are too close to rank with confidence. The spins lie 7.2 Å or more apart and hardly couple, so they would be paramagnetic at all but the lowest temperatures."], "on_the_method": {"known_error": "We have no test on magnets or on bands as narrow as its electrons' and holes', whose masses depend strongly on the functional and the U, and whose real carriers often hop as small polarons."}}, "run_times": {"this_property": ["r²SCAN+U single point with band energies, 8 runs (20 atoms, 72 k-points, spin-polarised): from 85 s (bands at 84 k-points) to 7.2 min (bands at 320 k-points) on 16 vCPUs (Intel Xeon), summing to 31 min.", "BoltzTraP2, band interpolation and Boltzmann transport, 2 runs (20 atoms, 8 bands): 3 s (126 irreducible k-points) and 4 s (33 irreducible k-points) on 4 vCPUs (AMD EPYC).", "Together these used 8.4 vCPU-hours."]}}